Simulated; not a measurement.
{"formula": "PbTiO3", "space_group": "P4mm", "property": "a calculation that gave no result", "of": "the paramagnet's gap, local moments and mass enhancement, from its d electrons' repulsion", "method": {"name": "DFT+DMFT, starting from the crystal as relaxed in r²SCAN", "program": "Quantum ESPRESSO 7.5", "settings": {"double_counting": "following", "bands": "pbesol", "kelvin": 600, "anion_u": true}, "in_general": "Dynamical mean-field theory solves open d shells' density–density repulsion by quantum Monte Carlo, without magnetic order, spin–orbit coupling or correlations between atoms. It starts from DFT, with a fixed U lowering anions' p levels. U is from linear response (±0.5 eV), and J 70% of the atom's. Gaps are mostly within 1 eV of measurement (Fe₂O₃'s is nearly doubled), γ within about threefold. Some Mott insulators stay metallic. This calculation starts from PBEsol's bands. In our tests its gaps on r²SCAN's and PBEsol's bands differed by up to about 0.8 eV, either way. On r²SCAN's its γ was lower in 9 of 10 metals, typically by 15%, and so further below measurement in 8. On r²SCAN's bands over a third of the high-spin oxides of Mn, Fe and Co didn't settle, and so got no values. On PBEsol's, the fluoride MnF₂'s gap is 2 to 4 eV too narrow. Quantum ESPRESSO gives the bands and U. TRIQS gives the orbitals and lattice sums, and w2dynamics the Monte Carlo, which TRIQS repeats. Our own scripts run the loop, fit the self-energy, and derive gaps, masses and γ."}, "notes": ["Its times may leave out other runs that it had begun."], "structure": {"cell": {"a": 3.842, "c": 4.486}, "sites": [["Pb", "1a", 0, 0, 0], ["Ti", "1b", 0.5, 0.5, 0.4515], ["O", "1b", 0.5, 0.5, 0.8397], ["O", "2c", 0.5, 0, 0.3486]], "relaxed_in": "r²SCAN", "starting_structure": "a measured one from the Crystallography Open Database"}, "notes_on_the_results": {"notes": ["In PBEsol without spin, the d shell of Ti has under 0.25 states in the nearest 1.5 eV of the filled bands or of the empty ones. That is this method's cut-off, so it finds no open shell to correlate."]}, "run_times": {"this_calculation": ["Quantum ESPRESSO, PBEsol ground state with its orbital projections (5 atoms): 7 s on 16 vCPUs (AMD EPYC)."]}}